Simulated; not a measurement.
{"formula": "K2Tl2P2S6", "space_group": "C2/m", "property": "electric field gradients and quadrupole couplings", "method": {"name": "r²SCAN+rVV10", "program": "dft", "known_error": "In our tests on 74 crystals, 83 quadrupole couplings of various elements lay typically 10% from the measured ones, and within 25% four times in five, though small ones can be far off."}, "notes": ["The gradients are for atoms at rest. Vzz is the tensor's principal value of largest size. A coupling is the size of eQVzz/h, for the isotope's tabulated quadrupole moment Q (Stone, IAEA, INDC(NDS)-0833, 2021). A site's number counts its element's sites in the structure's order.", "Spin–orbit coupling is left out, which can move the gradients at and beside Tl. In our tests it moved some heavy elements' by next to nothing, and Bi's in Bi₂Se₃ by over half.", "We haven't compared a gradient at Tl with measurement, so the known error doesn't cover it.", "The remaining notes are on the crystal's structure and ground state.", "The gap in r²SCAN+rVV10 is typically 20 to 30% too narrow, by our tests.", "With spin–orbit coupling a gap in r²SCAN+rVV10 is usually too narrow, so it needn't be nearer the real one than the gap without."], "values": {"sites": {"K": {"Vzz_1e21_V_per_m2": 0.46, "asymmetry": 0.55, "Vzz_axis": "at 43° to its shortest bond (to S)", "isotope": "39K", "quadrupole_coupling_size_MHz": 0.673, "highest_NQR_line_MHz": 0.353}, "Tl": {"Vzz_1e21_V_per_m2": 14.3, "asymmetry": 0.77}, "P": {"Vzz_1e21_V_per_m2": 1.43, "asymmetry": 0.16}, "S1": {"Vzz_1e21_V_per_m2": 16.0, "asymmetry": 0.16, "isotope": "33S", "quadrupole_coupling_size_MHz": 26.8, "highest_NQR_line_MHz": 13.5}, "S2": {"Vzz_1e21_V_per_m2": 18.0, "asymmetry": 0.1, "isotope": "33S", "quadrupole_coupling_size_MHz": 30.1, "highest_NQR_line_MHz": 15.1}}}, "structure": {"cell": {"a": 11.005, "b": 7.781, "c": 8.027, "beta": 109.02}, "sites": [["K", "4i", 0.1356, 0, 0.4091], ["Tl", "4g", 0, 0.2319, 0], ["P", "4i", 0.4551, 0, 0.351], ["S", "4i", 0.3903, 0, 0.7377], ["S", "8j", 0.1502, 0.2834, 0.7173]], "relaxed_in": "r²SCAN+rVV10", "starting_structure": "a calculated one from the Alexandria database"}, "ground_state": {"method": "r²SCAN+rVV10", "program": "dft", "energy_above_hull_meV_per_atom": 47, "magnetic_order": "none"}, "run_times": {"this_property": ["r²SCAN+rVV10 single point with electric field gradients (12 atoms, 144 k-points): 17 s on 16 vCPUs (Intel Xeon)."]}}